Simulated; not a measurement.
{"step": "Rh(acac)(cod)* + O* → Rh(cyclo[CCH2CH2CHCHCH2CH2CH])(acac)* + OH*", "abbreviations": {"acac": "acetylacetonate, C5H7O2", "cod": "1,5-cyclooctadiene, C8H12"}, "face": "Rh(211)", "about": "Part of a network of reactions for the thermal atomic layer deposition of Rh on itself. The slab was cut from the crystal at rev-vdW-DF2's lattice (a = 3.811 Å), and is 8.4 Å thick, with its lowest 50% of atoms held. It has (111) terraces three atoms wide, between (100) steps. In rev-vdW-DF2's tests of this slab with Cl, CO and an adatom, a finer k-mesh than the energies' moved an energy of adsorption by up to 0.02 eV (1.3%), a wider cell (where the site was the same) by 0.006 eV (0.4%), and more held layers by 0.03 eV (1.7%), where the percentages are of those energies' mean size. The clean slab has no moment in rev-vdW-DF2, but r²SCAN+rVV10 has a magnetic state that is 2 meV an atom lower, which isn't used.", "method": "Plane-wave PAW DFT in our DFT code. rev-vdW-DF2 made the structures and vibrations, from starts that learned potentials proposed, and r²SCAN+rVV10, optB88-vdW and RPBE are single points on those structures. optB88-vdW is close kin to rev-vdW-DF2, so their agreement shows little, and RPBE has no dispersion, so it binds large fragments too weakly. A star marks what is adsorbed. Each fragment is alone in its cell on a clean face, where a film that grows is crowded and rough. Energies are electronic, with no zero-point energy unless they say so. The slab is Rh120, with its lowest 60 atoms held, in a cell of 1.78 nm² by 27.5 Å, with a dipole correction. Its k-mesh is 2×2 shifted for structures and 2×2 shifted for energies, which are extrapolated from a Gaussian smearing of 0.2 eV. Each energy had a search for lower electronic states. rev-vdW-DF2's also tested for a magnet, and the other methods have spin only where it found one. Wavenumbers are with the slab held still, so by the reduced mass the stretch of a bond to one of its atoms is too low, by up to about half where that atom is much the lighter. Reactants and products are each at their lowest found, and apart, from runs that aren't among those timed here. For a metal complex that any cycle doses, a whole silane, H2, O2, O3 and N2O, that is only among the forms in which it lands from the gas. Atoms count as bonded within 1.22 times the sum of their covalent radii plus 0.1 Å, and hollows of different stacking aren't told apart.", "search": "The learned potential PET-MAD began 18 scans and 40 guesses with the bonds half made, and refined the lowest, which it also tried at 24 other places. Another learned potential climbed from 32 copies of the lowest tops. A second search began from a low pose of Rh(acac)(cod)* that DFT had relaxed. DFT tried 4 of the lowest paths, and a lower one may exist. Moves between sites and conformers are taken to be faster than the step. One calculator jumped between all these structures, which is the likely cause of any warning on its trajectory's energy.", "known_errors": ["Against 15 barriers of small molecules on Ru, Rh, Ir and NiAl, derived from measurements (three are those of functionals that match molecular beams, one of them RPBE), the mean absolute error was 0.41 eV (46% of the mean size) in rev-vdW-DF2, 0.50 (55%) in r²SCAN+rVV10, 0.35 (39%) in optB88-vdW and 0.16 (18%) in RPBE. On average rev-vdW-DF2 put the 7 from the gas 0.56 eV (77%) too low, the 5 splittings on the surface 0.29 eV (31%) too low and the 3 recombinations 0.28 eV (22%) too high. In rev-vdW-DF2, 29 differences between them of over 0.2 eV (0.87 on average) were 58% off, and 86% had the right sign. So rev-vdW-DF2 missed our pass mark (0.2 eV and 25%, with differences under 50% off and 85% right in sign). RPBE met it. Trends between faces are barely tested. No measured case had a halogen, a precursor or a large ligand, or was on Mo or a silicide.", "In all 26 whole reactions that were checked against tabulated enthalpies (of metal halides, carbonyls and RuO₄), all four methods put the way from the gaseous precursor to the film too far uphill, by a mean 1.6 to 1.9 eV a molecule (47% to 57% of the mean size). Their spread doesn't show this error, and how it's shared among the steps is unknown.", "A random 162 steps were searched again on PET-MAD alone, about three times as hard and from another seed. In rev-vdW-DF2 its top was over 0.1 eV lower (about 14% of a typical barrier) in 24, and that much higher in 11. Only 10 of the lower ones were converged saddles that lead to the products, and those were at most 0.5 eV lower.", "As a test of the program alone, VASP made r²SCAN+rVV10 single points on the same structures for 1099 steps of smaller fragments without spin. Its barriers differed from our DFT code's by a mean 0.004 eV (0.6% of their mean size), and by at most 0.03."], "outcome": "The top is a saddle that was converged on DFT's forces, with a negative curvature along its mode. DFT relaxations from its two sides gave the structures before and after it. Those could stop at 0.05 eV/Å, so either may be a shelf and no true minimum.", "top_above_the_reactants_eV": {"rev-vdW-DF2": 1.27, "r²SCAN+rVV10": 1.35, "optB88-vdW": 1.27, "RPBE": 1.3, "range": "0.08 eV, 6% of their mean size (0.08 eV without RPBE)"}, "reaction_energy_eV": {"rev-vdW-DF2": -0.55, "r²SCAN+rVV10": -0.58, "optB88-vdW": -0.46, "RPBE": -0.44, "range": "0.14 eV, 28% of their mean size (0.12 eV without RPBE)", "signs": "agree"}, "rates": {"about": "By transition-state theory, at kT/h over the highest in free energy of the top and the two sides, with no tunnelling, diffusion or count of equivalent paths. Where two fragments meet, a constant is per site, and is to be multiplied by both coverages. The adsorbate's atoms vibrate harmonically on a rigid slab, with imaginary modes and those under 50 cm⁻¹ raised to that, which understates the entropy of what is loosely bound.", "°C": [200, 300, 400], "forward": {"rev-vdW-DF2_zero_point_change_to_the_top_eV": -0.13, "rev-vdW-DF2_prefactor_over_the_top_at_300_°C_per_s": "2.4e+13", "log10_rate_constant_per_s": {"rev-vdW-DF2": [1.2, 3.4, 5.0], "r²SCAN+rVV10": [0.3, 2.7, 4.4], "optB88-vdW": [1.1, 3.4, 4.9], "RPBE": [0.9, 3.2, 4.8], "range": [0.9, 0.7, 0.6], "range_without_RPBE": [0.9, 0.7, 0.6]}}, "backward": {"rev-vdW-DF2_zero_point_change_to_the_top_eV": -0.08, "rev-vdW-DF2_prefactor_over_the_top_at_300_°C_per_s": "1.0e+13", "log10_rate_constant_per_s": {"rev-vdW-DF2": [-5.5, -2.2, 0.0], "r²SCAN+rVV10": [-6.7, -3.2, -0.8], "optB88-vdW": [-4.6, -1.5, 0.7], "RPBE": [-4.6, -1.5, 0.7], "range": [2.1, 1.7, 1.5], "range_without_RPBE": [2.1, 1.7, 1.5]}}}, "in_rev-vdW-DF2": {"apart": {"Rh(acac)(cod)*": "Rh to 5 Rh; C to 1 Rh (×4); O to 1 Rh (×2); H to 1 Rh", "O*": "O to 2 Rh", "Rh(cyclo[CCH2CH2CHCHCH2CH2CH])(acac)*": "Rh to 5 Rh; C to 1 Rh (×5); O to 1 Rh; C to 2 Rh (×2); H to 1 Rh", "OH*": "O to 2 Rh"}, "along_the_path": {"before": {"eV_against_the_top_on_the_structures_mesh": -1.12, "parting_C18–H19_Å": 1.11, "forming_H19–O36_Å": 2.47, "bonded": "Rh to 5 Rh; C to 1 Rh (×5); O to 1 Rh (×2); H to 1 Rh; O to 2 Rh"}, "top": {"eV_against_the_top_on_the_structures_mesh": 0.0, "parting_C18–H19_Å": 1.56, "forming_H19–O36_Å": 1.39, "bonded": "Rh to 5 Rh; O to 1 Rh (×2); C to 1 Rh (×2); C to 2 Rh; H to 1 Rh; O to 2 Rh"}, "after": {"eV_against_the_top_on_the_structures_mesh": -1.63, "parting_C18–H19_Å": 3.22, "forming_H19–O36_Å": 0.98, "bonded": "Rh to 5 Rh; O to 1 Rh (×2); C to 1 Rh (×2); C to 2 Rh; O to 2 Rh"}}, "at_the_top": {"bonds_to_the_slab_Å": {"Rh1–Rh(s)": [2.61, 2.68, 2.8, 2.88, 3.02], "O7–Rh(s)": [2.25], "C8–Rh(s)": [2.17], "C10–Rh(s)": [2.44], "O15–Rh(s)": [2.02], "C18–Rh(s)": [2.11, 2.21], "H19–Rh(s)": [1.73], "O36–Rh(s)": [1.94, 2.06]}, "own_bonds_Å": {"C2–C6": 1.51, "Rh1–O7": 2.26, "C6–O7": 1.3, "C6–C8": 1.44, "C8–C10": 1.44, "C10–C11": 1.51, "C10–O15": 1.31, "Rh1–C16": 2.16, "C16–C18": 1.47, "C18–C20": 1.52, "C20–C23": 1.55, "Rh1–C26": 2.24, "C23–C26": 1.52, "Rh1–C28": 2.15, "C26–C28": 1.41, "C28–C30": 1.52, "C16–C33": 1.52, "C30–C33": 1.54}, "bader_charge_e": -1.03, "bader_charges_e": {"Rh1": 0.34, "C2": -0.01, "C6": 0.71, "O7": -1.08, "C8": -0.11, "C10": 0.66, "C11": 0.02, "O15": -1.03, "C16": -0.07, "C18": -0.27, "C20": 0.04, "C23": 0.04, "C26": -0.09, "C28": -0.07, "C30": 0.05, "C33": 0.04, "O36": -0.82}, "work_function_eV": {"clean": 5.14, "with_it": 4.32}, "d_band_centre_of_the_bonded_atoms_when_clean_eV": -1.69, "largest_move_of_a_slab_atom_Å": 0.13, "wavenumbers_cm-1": "1566i 46 58 66 75 92 105 108 114 131 144 149 152 172 189 203 204 221 233 263 266 287 298 301 314 328 349 376 391 400 464 465 468 498 524 553 570 606 625 673 693 760 784 796 811 825 854 859 861 872 884 947 955 956 966 977 993 997 1000 1039 1071 1124 1138 1156 1170 1192 1198 1201 1216 1262 1278 1299 1300 1317 1328 1333 1338 1340 1342 1400 1406 1408 1415 1420 1422 1427 1432 1445 1452 1547 2833 2875 2883 2905 2905 2916 2918 2929 2931 2968 2972 2977 2980 2990 3009 3024 3050 3087", "structure_Å": "Rh1 0.00 0.00 1.12; C2 2.56 -2.17 2.39; H3 3.35 -2.93 2.27; H4 2.29 -2.15 3.46; H5 1.68 -2.47 1.80; C6 3.06 -0.80 1.99; O7 2.20 0.10 1.59; C8 4.45 -0.52 2.20; H9 5.02 -1.33 2.66; C10 5.12 0.75 2.12; C11 6.57 0.83 2.52; H12 6.64 1.22 3.55; H13 7.10 1.54 1.85; H14 7.07 -0.15 2.46; O15 4.47 1.89 2.03; C16 -0.34 2.00 1.85; H17 0.23 2.60 1.12; C18 -1.79 2.11 1.66; H19 -2.06 3.65 1.69; C20 -2.67 1.66 2.82; H21 -2.29 2.10 3.76; H22 -3.69 2.05 2.69; C23 -2.75 0.12 2.92; H24 -3.09 -0.15 3.94; H25 -3.54 -0.23 2.24; C26 -1.50 -0.69 2.63; H27 -1.72 -1.75 2.42; C28 -0.24 -0.44 3.21; H29 0.40 -1.31 3.38; C30 0.05 0.78 4.08; H31 -0.79 0.93 4.77; H32 0.93 0.57 4.70; C33 0.31 2.04 3.23; H34 1.39 2.14 3.06; H35 -0.01 2.95 3.77; O36 -2.63 4.90 1.50; Rh(s) 0.02 1.26 -1.39; Rh(s) 0.56 -1.39 -1.34; Rh(s) 2.43 0.38 -0.63; Rh(s) -2.21 0.85 0.02; Rh(s) -1.64 -1.82 0.03; Rh(s) 4.86 -0.54 0.07; Rh(s) 4.32 2.17 0.04; Rh(s) -2.68 3.39 0.10; Rh(s) -3.25 6.10 0.10"}}, "notes": ["Whatever has over nine atoms other than H is in a wider cell than the rest. Each energy is taken against its own cell's clean slab."], "doubts": ["Some of these results are doubtful; see the notes after them."], "notes_on_the_results": {"doubts": ["Rh(cyclo[CCH2CH2CHCHCH2CH2CH])(acac)* has a ring that lies on the slab, and holds its Rh by only one carbon, so it's well on the way to splitting."]}, "run_times": ["a search for a fragment's poses with the learned potential PET-MAD (155 atoms): 2,779 s on 16 vCPUs (AMD EPYC).", "a search for a step's saddles with the learned potential PET-MAD, 2 runs (156 atoms): 1,121 to 2,542 s each on 16 vCPUs (AMD EPYC).", "rev-vdW-DF2 search for a saddle and its ends in our DFT code, with the learned potential PET-MAD choosing the steps, 3 runs (156 atoms): 1,893 to 3,161 s each on 16 vCPUs (AMD EPYC, Intel Xeon).", "rev-vdW-DF2 relaxation of a slab in our DFT code (120 atoms): 124 s on 16 vCPUs (AMD EPYC).", "rev-vdW-DF2 single point on a slab in our DFT code, with a search for lower electronic states, 3 runs (120 to 156 atoms): 92 to 717 s each on 16 vCPUs (AMD EPYC).", "r²SCAN+rVV10 single point on a slab in our DFT code, with a search for lower electronic states, 2 runs (120 to 156 atoms): 231 to 417 s each on 16 vCPUs (AMD EPYC, Intel Xeon).", "optB88-vdW single point on a slab in our DFT code, with a search for lower electronic states, 2 runs (120 to 156 atoms): 150 to 227 s each on 16 vCPUs (AMD EPYC, Intel Xeon).", "RPBE single point on a slab in our DFT code, with a search for lower electronic states, 2 runs (120 to 156 atoms): 76 to 189 s each on 16 vCPUs (AMD EPYC, Intel Xeon).", "searches for saddles and their ends with a learned potential, and not DFT (156 atoms): 20 s on one shared H100.", "rev-vdW-DF2 force constants of an adsorbate by finite differences in our DFT code, 6 runs (156 atoms): 2,188 to 4,428 s each on 16 vCPUs (AMD EPYC, Intel Xeon)."]}